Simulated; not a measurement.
{"formula": "SrCu2Sn", "space_group": "R-3m", "property": "Mössbauer parameters", "of": {"nucleus": "119Sn"}, "method": {"name": "r²SCAN", "program": "dft", "known_error": "In our tests its isomer shifts missed 27 measured ones by 0.12 mm/s on average, and its splittings were typically a quarter off, and too large for tin(II)."}, "notes": ["The parameters are for atoms at rest. Velocities are for the γ ray of 23.87 keV. The splitting has the sign of eQVzz, for the excited level's tabulated quadrupole moment Q of −132 mb (Stone, IAEA, INDC(NDS)-0833, 2021).", "The isomer shift is against CaSnO₃ or SnO₂, from the density at the nucleus by a straight line that is fitted to the measured shifts of 27 sites. How well it ranks similar crystals hasn't been tested.", "Spin–orbit coupling is left out, which can move the gradients at and beside Sn. In our tests it moved some heavy elements' by next to nothing, and Bi's in Bi₂Se₃ by over half."], "values": {"sites": {"Sn": {"isomer_shift_mm_per_s": 1.51, "quadrupole_splitting_mm_per_s": -0.47, "Vzz_1e21_V_per_m2": 5.71, "asymmetry": 0, "Vzz_axis": "along c"}}}, "structure": {"cell": {"a": 4.465, "c": 15.865}, "sites": [["Sr", "3a", 0, 0, 0], ["Cu", "6c", 0, 0, 0.1916], ["Sn", "3b", 0, 0, 0.5]], "relaxed_in": "r²SCAN", "starting_structure": "a calculated one from the Alexandria database"}, "ground_state": {"method": "r²SCAN", "program": "dft", "energy_above_hull_meV_per_atom": 118, "magnetic_order": "none"}, "notes_on_the_results": {"notes": ["By Löwdin's projections, Sn's valence shell holds 1.37 s and 3.57 p electrons, of which the p orbital along the axis of Vzz holds 1.23 electrons, and the two across it 1.17 each on average. These counts move charge from anions to cations, so they compare only between sites with like neighbours, and to about 0.03 electron. In our tests an imbalance of under 0.2 electron followed the gradient poorly. In a few test crystals an s electron was worth about +3.6 mm/s of shift, and a p electron −0.4."]}, "run_times": {"this_property": ["r²SCAN single point with electric field gradients, 2 runs (4 atoms): 10 s (5,324 k-points) and 19 s (12,800 k-points) on 16 vCPUs (AMD EPYC).", "r²SCAN single point (4 atoms, 2,560 k-points): 26 s on 4 vCPUs (AMD EPYC).", "Together these used 9.5 vCPU-minutes."]}}